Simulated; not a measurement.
{"formula": "TiTa2C3", "space_group": "Immm", "property": "surface energy and work function", "of": {"face": "(1 0 3)", "termination": "TiTa2C3, with TiTa2C3 at 2.21 Å beneath it as cut"}, "method": {"name": "r²SCAN on a slab", "program": "dft", "known_error": "In our r²SCAN tests, work functions were 0.2 eV too low on average and up to 0.7 (37 faces of 16 crystals), and five elements' mean surface energies within 21% of measurement; compounds' are untested."}, "notes": ["The surface stress is rough: in our test on one face of a metal, it went from 0.8 to 1.9 N/m with the mesh and the thickness.", "The cut breaks 20.5 Ti–Ta (3.12 to 3.15 Å), 17.1 Ta–Ta (3.09 to 3.14 Å), 13.6 Ta–C (2.20 to 2.24 Å), 6.8 Ti–C (2.20 Å) and 3.4 Ti–Ti (3.13 Å) bonds per nm², for the two new faces together.", "The slab is bare and stoichiometric. A learned potential (PET-OMat) chose its cut and starting positions, from which r²SCAN relaxed it. A reconstruction may have been missed, and no other thickness was tried.", "The values leave out spin–orbit coupling."], "values": {"surface_energy_J_per_m2": 1.79, "work_function_eV": 3.55, "tensile_surface_stress_averaged_over_directions_N_per_m": 3.8, "outer_atoms_move_out_from_slab_middle_A": {"C": 0.03, "Ta": -0.12, "Ti": -0.11}}, "structure": {"cell": {"a": 3.129, "b": 4.416, "c": 9.382}, "sites": [["Ti", "2a", 0, 0, 0], ["Ta", "4i", 0, 0, 0.3353], ["C", "2d", 0.5, 0, 0.5], ["C", "4j", 0.5, 0, 0.1646]], "relaxed_in": "r²SCAN", "starting_structure": "a calculated one from the Alexandria database", "slab": {"atoms": 30, "thickness_A": 11.1, "surface_cell": {"a": 4.42, "b": 6.99, "gamma": 108.4}}}, "ground_state": {"method": "r²SCAN", "program": "dft", "energy_above_hull_meV_per_atom": 0, "magnetic_order": "none"}, "run_times": {"this_property": ["The learned potential PET-OMat, first guess at the structure, which DFT may not use (6 atoms): 9 s on 4 vCPUs (AMD EPYC).", "The learned potential PET-OMat, screening and relaxations of candidate slabs, 3 runs (at most 112 atoms): from 31 s (1 face) to 1.7 min (14 faces) on 16 vCPUs (AMD EPYC), summing to 2.8 min.", "r²SCAN relaxation in a fixed cell (30 atoms, 81 k-points, cell with vacuum, 6 steps): 25 s on 16 vCPUs (AMD EPYC).", "r²SCAN single point, 2 runs: 28 s (6 atoms, 3,120 k-points) and 1.7 min (30 atoms, 104 k-points, cell with vacuum) on 4 vCPUs.", "r²SCAN relaxation in a fixed cell, 3 runs (cell with vacuum): from 51 s (36 atoms, 54 k-points, 5 steps) to 64 s (48 atoms, 42 k-points, 5 steps) on 16 vCPUs (Intel Xeon), summing to 2.9 min.", "r²SCAN single point, 5 runs: from 28 s (12 atoms, 1,638 k-points) to 1.7 min (48 atoms, 90 k-points, cell with vacuum) on 16 vCPUs (Intel Xeon), summing to 4.7 min.", "r²SCAN single point (6 atoms, 3,060 k-points): 1.9 min on 4 vCPUs (Intel Xeon).", "Together these used 3.1 vCPU-hours.", "These runs were for 4 cuts of its faces together."]}}